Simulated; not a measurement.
{"formula": "SrSn2As2", "space_group": "R-3m", "property": "Seebeck coefficient against doping and temperature", "of": {"carriers": "electrons"}, "method": {"name": "Boltzmann equation at a constant relaxation time, on HSE06's bands with spin–orbit coupling, as our own script fitted them to its levels and r²SCAN's", "program": "The DFT code and BoltzTraP2 26.3.1", "known_error": "In our tests on five undoped semimetals at 300 K, it had the wrong sign in two, and missed the measured coefficients by 8 to 79 μV/K, while it gave another, Fe₂VAl, a false gap of about 1 eV. In later tests with the DFT code on ScAs and WSi₂, whose bands overlap by over 1 eV, it had the right signs, and missed their small coefficients by up to 7 μV/K. In our tests on 16 doped crystals with gaps under 1 eV in r²SCAN, it missed 66 measured coefficients by 20 μV/K in the median, and nine in ten by under 70."}, "notes": ["BoltzTraP2 interpolated the bands from 414 k-points that symmetry leaves distinct, and misses further points near the edges by about 2 meV.", "Each mass is that of one parabolic band with as many electrons and the same conductivity or Seebeck coefficient. Those are of the electrons alone, and count the undoped crystal's own among them.", "The values without an axis are for grains of all orientations side by side.", "While one sign of carrier conducts, the coefficient depends on how the relaxation time changes with energy, and not on its length. The second set of values has scattering in proportion to the density of states, which in doped crystals missed measurements by more, nearly always falling short, and sometimes had the wrong sign.", "The highest power factor is sought among the dopings of 10¹⁷ to 10²¹ per cm³ that give the coefficient the carriers' own sign, and leave the Fermi level within 0.5 eV of the gap.", "Doping only moves the Fermi level in the static crystal's bands, which is crude at 10²¹ per cm³. Phonon drag and polarons are left out, and whether the crystal can be so doped or so heated isn't calculated."], "caution": "Some of these results are doubtful; see the notes after them.", "values": {"net_doping_per_cm3": [1e+18, 1e+19, 1e+20, 1e+21], "seebeck_coefficient_microvolt_per_K": {"300 K": [-156, -261, -144, -32], "600 K": [-106, -155, -200, -65], "900 K": [-82, -103, -191, -94]}, "seebeck_coefficient_with_scattering_by_density_of_states_microvolt_per_K": {"300 K": [-22, -69, -79, -5], "600 K": [30, 6, -97, -20], "900 K": [39, 29, -54, -37]}, "seebeck_coefficient_by_axis_microvolt_per_K": {"a": {"300 K": [-202, -268, -143, -31], "600 K": [-137, -181, -201, -65], "900 K": [-106, -126, -200, -94]}, "c": {"300 K": [38, -203, -153, -33], "600 K": [25, -27, -189, -65], "900 K": [21, 2, -139, -93]}}, "conductivity_over_relaxation_time_1e18_per_ohm_m_s": {"300 K": [0.64, 1.4, 11, 91], "600 K": [3.3, 3.6, 11, 88], "900 K": [7.6, 7.8, 13, 83]}, "conductivity_over_relaxation_time_by_axis_1e18_per_ohm_m_s": {"a": {"300 K": [0.77, 1.8, 15, 120], "600 K": [4.0, 4.5, 15, 120], "900 K": [9.3, 9.6, 17, 110]}, "c": {"300 K": [0.37, 0.48, 3.9, 34], "600 K": [1.9, 1.9, 4.1, 33], "900 K": [4.3, 4.2, 5.3, 31]}}, "undoped_seebeck_coefficient_microvolt_per_K": {"300 K": -114, "600 K": -100, "900 K": -80}, "undoped_seebeck_coefficient_with_scattering_by_density_of_states_microvolt_per_K": {"300 K": -5, "600 K": 33, "900 K": 40}, "undoped_seebeck_coefficient_by_axis_microvolt_per_K": {"a": {"300 K": -165, "600 K": -132, "900 K": -104}, "c": {"300 K": 73, "600 K": 30, "900 K": 23}}, "undoped_conductivity_over_relaxation_time_1e18_per_ohm_m_s": {"300 K": 0.61, "600 K": 3.3, "900 K": 7.6}, "undoped_conductivity_over_relaxation_time_by_axis_1e18_per_ohm_m_s": {"a": {"300 K": 0.72, "600 K": 3.9, "900 K": 9.2}, "c": {"300 K": 0.39, "600 K": 1.9, "900 K": 4.3}}, "undoped_carriers_of_each_sign_per_cm3": {"300 K": 2.8e+18, "600 K": 1.7e+19, "900 K": 4.2e+19}, "fermi_level_above_the_conduction_band_bottom_eV": {"300 K": [-0.01, 0.02, 0.1, 0.33], "600 K": [-0.04, -0.02, 0.07, 0.32], "900 K": [-0.06, -0.05, 0.03, 0.3]}, "conductivity_mass_in_electron_masses": {"300 K": [0.22, 0.23, 0.25, 0.31], "600 K": [0.25, 0.25, 0.26, 0.32], "900 K": [0.28, 0.28, 0.28, 0.34]}, "seebeck_mass_in_electron_masses": {"300 K": [0.91, 1.0, 1.2, 1.1], "600 K": [1.1, 1.1, 1.2, 1.1], "900 K": [1.1, 1.1, 1.1, 1.1]}, "highest_power_factor_over_relaxation_time_1e10_W_per_m_K2_s": {"300 K": 24, "600 K": 53, "900 K": 83}, "doping_at_that_power_factor_per_cm3": {"300 K": 1e+20, "600 K": 2e+20, "900 K": 5e+20}, "seebeck_coefficient_at_that_power_factor_microvolt_per_K": {"300 K": -139, "600 K": -147, "900 K": -138}, "gap_of_these_bands_eV": 0.03}, "structure": {"cell": {"a": 4.225, "c": 26.698}, "sites": [["Sr", "3a", 0, 0, 0], ["Sn", "6c", 0, 0, 0.2088], ["As", "6c", 0, 0, 0.4072]], "relaxed_in": "r²SCAN+rVV10", "starting_structure": "a measured one from the Crystallography Open Database"}, "ground_state": {"method": "r²SCAN+rVV10", "program": "dft", "energy_above_hull_meV_per_atom": 0, "magnetic_order": "none"}, "notes_on_the_results": {"notes": ["The bands are r²SCAN's, corrected by a fit to HSE06's own levels at 46 k-points. Near the edges the fit misses a point that is left out of it by about 2 meV, on average.", "The bands have a gap of 0.03 eV, against a gap of 0.05 eV in r²SCAN with spin–orbit coupling. A narrow gap or an overlap can change much with the method, and these results with it.", "Within 0.3 eV of their bottom, the conduction bands have minima at Γ (one valley) and at a point near k = (0.43, 0, 0.84) (6 valleys, 0.07 eV higher). Here k is in the reciprocal axes of the conventional cell. Valleys with a barrier of under 15 meV between them count as one.", "If the real crystal has a gap, even HSE06 may leave it too narrow or closed, since the structure was relaxed without one, which can move the bonds that set it.", "The undoped crystal's own electrons and holes change the coefficient by 10 μV/K or more up to 10¹⁹ per cm³ at 300 K, up to 10²⁰ at 600 K and up to 10²⁰ at 900 K, and the second set's often at heavier doping and lower temperature too. Those values hang on the gap, and on giving electrons and holes the same relaxation time.", "The undoped values hang on the gap, and the coefficient above all on the assumption that electrons and holes have the same relaxation time. At 600 and 900 K the two sets disagree even in its sign, so the bands alone don't settle it.", "The remaining notes are on the crystal's structure and ground state.", "The ground state's bands, in r²SCAN+rVV10, touch or overlap only slightly, and that functional can close a real gap."]}, "run_times": {"this_property": ["r²SCAN single point, 2 runs (5 atoms): 5 s (100 k-points) and 11 s (722 k-points) on 4 vCPUs (AMD EPYC).", "r²SCAN single point with band energies, 3 runs (5 atoms, 392 k-points): from 10 s (bands at 3 k-points) to 23 s (bands at 180 k-points) on 4 vCPUs, summing to 46 s.", "r²SCAN single point with band energies (5 atoms, 392 k-points, bands at 610 k-points): 13 s on 16 vCPUs (AMD EPYC).", "r²SCAN+SOC single point with band energies, 7 runs (5 atoms, 400 k-points): from 7 s (bands at 8 k-points) to 19 s (bands at 121 k-points) on 16 vCPUs (AMD EPYC), summing to 95 s.", "Gaussian-process model of a hybrid's correction to the bands, 3 runs: 1 to 2 s each on 4 vCPUs (AMD EPYC), summing to 5 s.", "HSE06+SOC single point with band energies, 2 runs (5 atoms, 49 k-points, light settings): 5.1 min (bands at 17 k-points) and 5.9 min (bands at 21 k-points) on 16 vCPUs (AMD EPYC).", "BoltzTraP2, band interpolation and Boltzmann transport (5 atoms, 5 bands, 414 irreducible k-points): 19 s on 4 vCPUs (AMD EPYC).", "BoltzTraP2, band interpolation and search for valleys (5 atoms, 5 bands, 414 irreducible k-points): 14 s on 4 vCPUs (AMD EPYC).", "Together these used 3.5 vCPU-hours."]}}